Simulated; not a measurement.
{"formula": "La5Ag2Au5", "space_group": "C2/m", "property": "relaxed structure and formation energy", "method": {"name": "r²SCAN", "program": "our DFT code", "known_error": "On alloys and other crystals with few anions or none in our tests, it missed measured formation enthalpies by 0.05 eV per atom and volumes by 1.5% on average. Its competing phases and elements may have used any of our builds. Put on one zero, their energies agreed within 0.13 meV per atom in nine of ten, but about one magnetic run in fifty ended in another state."}, "notes": ["A learned potential took the relaxation's first steps, and DFT finished it. No distortion of lower symmetry was looked for, except any that an order of spins or orbitals brings, so the crystal may be unstable against one.", "The values with spin–orbit coupling rest on a further run, with no atom moved. All the others leave it out. In our tests on six compounds, our DFT code and VASP differed by 0.01 eV per atom on average in the coupling's effect on the formation energy.", "The hull is built from a list of measured and predicted phases of these elements, in the same method. Most of those were relaxed by a learned potential and then loosely by DFT, which in a few left the potential's cell as it was.", "In our tests the cohesive energies of 22 transition metals missed by 0.4 eV per atom on average, and a compound carries its elements' errors in proportion.", "The states at the Fermi level are averaged over about 0.1 eV.", "A label such as La1 counts that element's sites, in the structure's order.", "The formation energy is relative to double hcp La, fcc Ag and fcc Au.", "Our list of phases has no other structure of this formula, so none was compared."], "values": {"formation_energy_eV_per_atom": -0.702, "energy_above_hull_meV_per_atom": 66, "cohesive_energy_eV_per_atom": 4.24, "band_gap_eV": 0.0, "states_at_fermi_level_per_eV_per_atom": 0.64, "unenhanced_sommerfeld_coefficient_mJ_per_K2_per_mol_of_atoms": 1.51, "density_g_per_cm3": 9.98, "volume_Å3_per_atom": 26.28, "magnetic_order": "none", "formation_energy_with_spin_orbit_eV_per_atom": -0.719, "band_gap_with_spin_orbit_eV": 0.0, "states_at_fermi_level_with_spin_orbit_per_eV_per_atom": 0.63, "dimensions_of_bonding": 3, "is_polar": false, "nearest_neighbours_Å": {"Ag–Au": 2.74, "Au–Au": 2.96, "La–Au": 3.1, "La–Ag": 3.16}, "neighbours": {"La1": "4 Ag at 3.17 Å, 6 Au (4 at 3.43 and 2 at 3.49 Å) and 2 La at 3.92 Å", "La2": "7 Au at 3.11 to 3.51 Å, 3 Ag (2 at 3.16 and 1 at 3.44 Å) and 3 La (1 at 3.68, 1 at 3.86 and 1 at 3.92 Å)", "La3": "7 Au at 3.10 to 3.62 Å, 1 Ag at 3.39 Å and 4 La (1 at 3.68, 1 at 3.86 and 2 at 4.01 Å)", "Ag": "3 Au (2 at 2.74 and 1 at 2.84 Å) and 6 La at 3.16 to 3.44 Å", "Au1": "4 Au (2 at 2.96 and 2 at 3.49 Å) and 8 La (4 at 3.24 and 4 at 3.62 Å) [distorted cuboctahedron]", "Au2": "2 Ag at 2.74 Å, 1 Au at 2.96 Å and 6 La at 3.11 to 3.51 Å", "Au3": "1 Ag at 2.84 Å, 7 La at 3.10 to 3.43 Å and 1 Au at 3.49 Å"}, "lowest_mixture_of_other_formulas": [{"formula": "La3Ag4Au2", "space_group": "P-62m", "share_of_atoms": 0.375, "formation_energy_eV_per_atom": -0.545, "structure_is_from": "our own calculations"}, {"formula": "LaAu", "space_group": "Cmcm", "share_of_atoms": 0.333, "formation_energy_eV_per_atom": -0.9, "structure_is_from": "the Materials Project"}, {"formula": "La3Au4", "space_group": "R-3", "share_of_atoms": 0.292, "formation_energy_eV_per_atom": -0.904, "structure_is_by_analogy": true}], "energy_above_that_mixture_meV_per_atom": 66}, "structure": {"cell": {"a": 16.669, "b": 4.329, "c": 11.71, "beta": 131.72}, "sites": [["La", "2a", 0, 0, 0], ["La", "4i", 0.0934, 0, 0.4082], ["La", "4i", 0.1984, 0, 0.8176], ["Ag", "4i", 0.36, 0, 0.7374], ["Au", "2d", 0, 0.5, 0.5], ["Au", "4i", 0.2685, 0, 0.3394], ["Au", "4i", 0.4251, 0, 0.1416]], "relaxed_in": "r²SCAN", "before_relaxation": {"source": "a calculated one from the Alexandria database", "space_group": "C2/m", "cell": {"a": 16.839, "b": 4.32, "c": 11.745, "beta": 131.55}, "sites": [["La", "2a", 0, 0, 0], ["La", "4i", 0.0927, 0, 0.4074], ["La", "4i", 0.1977, 0, 0.8168], ["Ag", "4i", 0.3605, 0, 0.7388], ["Au", "2d", 0, 0.5, 0.5], ["Au", "4i", 0.2699, 0, 0.3406], ["Au", "4i", 0.4242, 0, 0.1394]]}}, "notes_on_the_results": {"notes": ["No lower state came from starting with parallel or opposed spins."]}, "run_times": {"relaxation_and_ground_state": ["The learned potential PET-MAD, first guess at the structure, which DFT may not use (12 atoms): 11 s on 4 vCPUs (AMD EPYC).", "Our DFT code, r²SCAN single point, 2 runs (12 atoms): 16 s (30 k-points, spin-polarised) and 31 s (120 k-points, light settings) on 4 vCPUs (Intel Xeon).", "Our DFT code, r²SCAN single point, 9 runs (12 atoms): from 13 s to 30 s (both of those: 120 k-points, spin-polarised, light settings) on 16 vCPUs, summing to 3.2 min.", "Our DFT code, r²SCAN relaxation (12 atoms, 135 k-points, 5 steps): 34 s on 16 vCPUs (Intel Xeon).", "Our DFT code, r²SCAN single point with band energies (12 atoms, 160 k-points, bands at 225 k-points): 50 s on 16 vCPUs (Intel Xeon).", "Our DFT code, r²SCAN single point with density of states (12 atoms, 81 k-points, 648-point k-mesh for the density of states): 21 s on 16 vCPUs (Intel Xeon).", "Our DFT code, r²SCAN+SOC single point with density of states (12 atoms, 81 k-points, 648-point k-mesh for the density of states): 2.5 min on 16 vCPUs (Intel Xeon).", "Together these used 2.1 vCPU-hours."]}}